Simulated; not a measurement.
{"formula": "CuMoF6", "space_group": "P-1", "property": "surface energy and band edges", "of": {"face": "(1 0 -1)", "termination": "F, with 2 F at 1.34 Å beneath it as cut"}, "method": {"name": "r²SCAN+U (U = 2.7 eV on Mo) on a slab", "program": "dft"}, "notes": ["The cut isn't flat, but goes round some atoms.", "The cut breaks 7.0 Cu–F (1.89 Å) bonds per nm², for the two new faces together.", "In the slab, the orbitals that have a U started from the crystal's own filling. The free atoms were slightly shaken. The outer ions' other fillings weren't searched, and one may lie lower.", "The slab is bare and stoichiometric. A learned potential (PET-OMat) chose its cut and starting positions, from which r²SCAN+U relaxed it.", "The remaining notes are on the crystal's structure and ground state.", "The gap in r²SCAN+U may be too narrow, but a U on Mo or W can also open a gap in a crystal that is really a metal.", "r²SCAN+U can choose the wrong magnetic order, or give one to a crystal that really has none."], "caution": "Some of these results are doubtful; see the notes after them.", "structure": {"cell": {"a": 4.937, "b": 5.078, "c": 5.443, "alpha": 62.43, "beta": 88.78, "gamma": 61.73}, "sites": [["Cu", "1a", 0, 0, 0], ["Mo", "1f", 0.5, 0, 0.5], ["F", "2i", 0.1234, 0.1227, 0.2601], ["F", "2i", 0.2405, 0.1438, 0.7559], ["F", "2i", 0.4113, 0.4669, 0.2615]], "relaxed_in": "r²SCAN+U (U = 2.7 eV on Mo)", "starting_structure": "a calculated one from the Materials Project", "slab": {"atoms": 24, "thickness_A": 10.8, "surface_cell": {"a": 5.08, "b": 5.62, "gamma": 92.2}}}, "values": {"surface_energy_J_per_m2": null, "ionisation_energy_eV": null, "electron_affinity_eV": null}, "ground_state": {"method": "r²SCAN+U", "program": "dft", "energy_above_hull_meV_per_atom": 0, "magnetic_order": "ferrimagnetic"}, "notes_on_the_results": {"notes": ["The slab, or the cell that it's set against, may not have kept the crystal's state of spins and orbitals. So its figures are unreliable, and none is given as a value."], "on_the_method": {"known_error": "None applies, since it gives no value."}}, "run_times": {"this_property": ["The learned potential PET-OMat, first guess at the structure, which DFT may not use (8 atoms): 10 s on 4 vCPUs (Intel Xeon).", "The learned potential PET-OMat, screening and relaxations of candidate slabs, 3 runs (at most 96 atoms): from 92 s (1 face) to 6.1 min (16 faces) on 16 vCPUs (AMD EPYC), summing to 10 min.", "r²SCAN+U relaxation in a fixed cell, 8 runs (spin-polarised): from 26 s (8 atoms, 300 k-points, 7 steps) to 10 min (48 atoms, 15 k-points, cell with vacuum, 18 steps) on 16 vCPUs (AMD EPYC), summing to 27 min.", "r²SCAN+U single point, 10 runs (spin-polarised): from 11 s (8 atoms, 324 k-points) to 4.8 min (80 atoms, 24 k-points, cell with vacuum) on 16 vCPUs (AMD EPYC), summing to 11 min.", "r²SCAN+U single point with band energies, 2 runs (spin-polarised, cell with vacuum): 3.1 min (40 atoms, 36 k-points, bands at 38 k-points) and 5.6 min (80 atoms, 24 k-points, bands at 22 k-points) on 16 vCPUs (AMD EPYC).", "r²SCAN+U single point with band energies, 2 runs (8 atoms, bands at 1 k-point, spin-polarised): 19 s (80 k-points) and 28 s (180 k-points) on 4 vCPUs (AMD EPYC).", "HSE06 single point with band energies (8 atoms, 80 k-points, bands at 4 k-points, spin-polarised): 38 s on 16 vCPUs (AMD EPYC).", "HSE06 single point, 2 runs (spin-polarised, cell with vacuum): 19 min (24 atoms, 12 k-points) and 68 min (48 atoms, 6 k-points) on 16 vCPUs (AMD EPYC).", "Together these used 39 vCPU-hours.", "These runs were for 3 cuts of its faces together."]}}